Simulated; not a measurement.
{"formula": "AgHgVO4", "space_group": "C2", "property": "Bader charges", "method": {"name": "r²SCAN, with Bader's analysis of the density", "program": "our DFT code", "known_error": "In our tests on over 100 crystals, our DFT code's and VASP's mean charges of an element differed by 0.01 e in the median, and by about 0.3 e at most, in perchlorates, where our DFT code's match a calculation with all the electrons."}, "notes": ["Sites are numbered by element in the order of the structure's list, and are given only where an element's atoms differ by 0.05 e or more.", "A Bader charge is not an oxidation state: in a salt it's usually smaller, and in an alloy it also counts how the atoms share the space.", "Our own script averages the atoms' charges, and gives any maximum of the density on a bond between two like atoms of a non-metal or metalloid to those atoms.", "The values leave out spin–orbit coupling.", "The remaining notes are on the crystal's structure and ground state.", "A real form can lie above another if it is made at high pressure or temperature. DFT can also misrank two forms, as r²SCAN puts rutile above anatase, and hcp Co above bcc.", "r²SCAN puts Cu's and Ag's filled d levels too high, so such a compound's gap is typically 0.8 to 1.5 eV too narrow, and can close."], "caution": "The crystal's structure or ground state is in some doubt; see the notes after the results.", "structure": {"cell": {"a": 10.321, "b": 5.438, "c": 7.158, "beta": 98.43}, "sites": [["Ag", "4c", 0.1331, 0, 0.2173], ["Hg", "2a", 0, 0.5253, 0], ["Hg", "2b", 0, 0.4858, 0.5], ["V", "4c", 0.187, 0.9894, 0.7283], ["O", "4c", 0.1355, 0.1364, 0.5239], ["O", "4c", 0.117, 0.1157, 0.9029], ["O", "4c", 0.1379, 0.5419, 0.2328], ["O", "4c", 0.1434, 0.6827, 0.7146]], "relaxed_in": "r²SCAN", "starting_structure": "a measured one from the Crystallography Open Database"}, "values": {"mean_charges_e": {"Ag": 0.72, "Hg": 1.16, "V": 2.23, "O": -1.03}, "charges_of_unlike_sites_e": {"Hg1": 1.11, "Hg2": 1.2, "O1": -1.0, "O2": -1.02, "O3": -1.06, "O4": -1.04}, "mean_basin_volumes_Å3": {"Ag": 18.5, "Hg": 18.7, "V": 7.5, "O": 13.7}}, "ground_state": {"method": "r²SCAN", "program": "our DFT code", "energy_above_hull_meV_per_atom": 28, "magnetic_order": "none"}, "notes_on_the_results": {"notes": ["The remaining notes are on the crystal's structure and ground state.", "The crystal lies 28 meV per atom above another structure of this formula, one from our own calculations in space group P-1."]}, "run_times": {"this_property": ["Our DFT code, r²SCAN single point with Bader charges (14 atoms, 240 k-points): 19 s on 16 vCPUs (AMD EPYC)."]}}